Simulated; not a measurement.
{"molecule": "BCl2(OtBu)", "what": "The cross section and rate for the ionisation of (tert-butoxy)dichloroborane by electrons, with its polarisability, in the gas", "formula": "C4H9BCl2O", "ligands": {"OtBu": "tert-butoxo"}, "about": "Each species is calculated as one molecule in vacuum, in its lowest form found. Molecules are chosen to fill series, and some have never been made.", "series": ["The ions of MCl2(OtBu), in the gas", "The ions of B(OtBu)X2, in the gas", "The ions of BCl2X, in the gas"], "method": {"structure": "The lowest form found of the neutral, a singlet, from starts that the learned potential OrbMol-v2 proposed. It was relaxed in ωB97X-D3(BJ), in PySCF.", "cross_section": "The binary-encounter-Bethe (BEB) model of Kim and Rudd (Phys. Rev. A 50, 3954), a formula with no fitted constant, on the binding and kinetic energies of Hartree–Fock orbitals from PySCF 2.15.1. Those are in def2-TZVP. The level with the largest share (76%) of the orbital that ωB97X-D3(BJ)'s ion lacks is moved to ωB97M-V's vertical ionisation energy, as is any that lies above that, and the others keep Hartree–Fock's energies, which are often too deep. The rates depend strongly on those levels, so they're rougher than the peak. It's the total over all the ions that a collision gives, but leaves out excitation followed by autoionisation. Orbitals of like energies are listed together. Atoms beyond Ne have that basis uncontracted, and SBKJC core potentials, after Huo and Kim (Chem. Phys. Lett. 319, 576). Ionisation from those cores is left out.", "on_G₀W₀'s_levels": "The same sum, on ωB97X-D3(BJ)'s orbitals in that basis, with their binding energies from PySCF's G₀W₀ (density-fitted, by analytic continuation), and with no level moved. Each estimates a band of the photoelectron spectrum, without spin–orbit coupling, though beyond about 20 eV a real band often breaks up into satellites. Levels that DFT puts deeper than 40 eV only keep DFT's energies, and are marked so. A level's make-up is Löwdin's, in the free atoms' orbitals.", "dipole_and_polarisability": "ωB97M-V without its VV10 term, in PySCF, with all electrons in x2c-TZVPPall and diffuse functions. The polarisability is the electronic part alone, from the dipole in small static fields."}, "checks_against_measurements": ["On 13 measured peak cross sections of main-group molecules (etchants, CO2 and halides of Si, Ga, Ge and Sn), BEB on Hartree–Fock's levels is off by a mean of 1.54 Å² (20.6%), and it misses the limits that were set beforehand (20% in values, 50% in their differences, and 85% of those with the right sign). Its mean signed error is -9.8%, and its largest is 3.71 Å². Its differences between related molecules are 38% off, and 10 of the 11 that are clearly not zero have the right sign. On those 13, BEB on G₀W₀'s levels is off by 22.7%, and misses the limits too. On 7 more (alcohols, oxides of nitrogen and C2H2), which are too few to judge, the two are off by 12.5% and 20.6%, or 16.1% and 19.5% with a rough value for SiMe4.", "The rates, and the cross sections away from the peak, aren't checked.", "On 240 measured photoelectron bands up to 20 eV, of 50 small closed-shell molecules with no metal (matched in order), G₀W₀ is off by a mean of 0.24 eV (1.6%) and at most 1.0 eV, which passes the limit of 3% that was set beforehand. On 58 measured first bands of closed shells, many with heavy atoms, G₀W₀ is off by a mean of 0.15 eV (1.3%) and at most 0.5 eV, which passes the limit of 3% that was set beforehand. Radicals' aren't checked.", "On 16 measured polarisabilities (of hydrides, halides, three metallocenes and OsO4), ωB97M-V is off by a mean of 0.31 Å³ (3.6%), which passes the limit of 6% that was set beforehand, as do its trends. It had no case like this one, so this counts as unchecked."], "vertical_ionisation_energy_eV": {"ωB97M-V": 10.94, "PBE0-D3(BJ)": 10.44, "r²SCAN-D4": 10.07, "B2GP-PLYP-D3(BJ)": 10.81, "CCSD(T)": 11.07}, "Hartree–Fock_orbitals_[binding_eV,kinetic_eV,electrons]": [[12.0, 28.5, 2, "moved to the ionisation energy"], [12.4, 32.7, 2], [12.7, 34.5, 4], [13.2, 34.3, 2], [13.6, 27.9, 2], [14.1, 33.7, 2], [14.5, 30.3, 4], [14.9, 29.2, 2], [15.5, 30.0, 2], [16.0, 30.4, 4], [17.3, 26.8, 2], [17.6, 35.0, 2], [17.9, 35.0, 2], [19.0, 40.0, 2], [22.4, 45.4, 2], [25.9, 35.0, 4], [29.7, 27.2, 4], [30.8, 17.5, 2], [38.1, 69.6, 2], [210.2, 296.8, 2], [306.2, 435.9, 8], [560.2, 794.3, 2]], "BEB_cross_section_Å²": {"12 eV": 0.121, "15 eV": 1.33, "20 eV": 5.32, "30 eV": 11.6, "50 eV": 17.2, "70 eV": 18.6, "100 eV": 18.3, "200 eV": 14.7, "500 eV": 8.65, "1000 eV": 5.25}, "its_peak": {"eV": 78, "Å²": 18.7}, "BEB_rate_coefficient_for_Maxwellian_electrons_m³_per_s": {"kT = 2 eV": {"value": 2e-16, "with_the_methods'_highest_and_lowest_ionisation_energies": [1.9e-16, 2.5e-16]}, "kT = 3 eV": {"value": 2.2e-15, "with_the_methods'_highest_and_lowest_ionisation_energies": [2.2e-15, 2.5e-15]}, "kT = 5 eV": {"value": 1.8e-14, "with_the_methods'_highest_and_lowest_ionisation_energies": [1.8e-14, 1.9e-14]}, "kT = 10 eV": {"value": 1.1e-13, "with_the_methods'_highest_and_lowest_ionisation_energies": [1.1e-13, 1.2e-13]}}, "on_G₀W₀'s_levels": {"G₀W₀_levels_[binding_eV,kinetic_eV,electrons,make-up]": [[11.2, 31.6, 2, "81% Cl 3p"], [11.4, 41.7, 2, "44% Cl 3p, 30% O 2p"], [11.8, 39.5, 2, "42% Cl 3p, 28% C 2p"], [11.9, 28.2, 2, "83% Cl 3p"], [12.3, 34.1, 2, "68% Cl 3p"], [12.8, 30.2, 2, "44% C 2p, 30% Cl 3p"], [13.1, 34.0, 2, "42% C 2p, 24% Cl 3p"], [13.7, 30.1, 4, "46% C 2p, 33% H 1s"], [14.0, 30.3, 2, "46% C 2p, 28% H 1s"], [14.7, 30.4, 4, "42% C 2p, 24% H 1s"], [15.0, 30.3, 2, "37% C 2p, 21% Cl 3p"], [16.1, 27.5, 2, "47% Cl 3p"], [16.2, 33.3, 4, "44% C 2p, 20% O 2p"], [17.3, 37.5, 2, "42% C 2p"], [20.2, 46.6, 2, "38% O 2p"], [23.0, 35.8, 4, "46% C 2s, 31% H 1s"], [25.4, 31.3, 2, "34% Cl 3s, 33% C 2s"], [25.5, 25.0, 2, "49% Cl 3s"], [26.1, 17.9, 2, "69% Cl 3s"], [32.3, 69.6, 2, "62% O 2s"], [189.4, 296.4, 2, "99% B 1s", "DFT's"], [280.2, 435.5, 8, "99% C 1s", "DFT's"], [523.8, 793.7, 2, "100% O 1s", "DFT's"]], "BEB_cross_section_Å²": {"12 eV": 0.149, "15 eV": 1.99, "20 eV": 6.74, "30 eV": 13.8, "50 eV": 19.7, "70 eV": 21.0, "100 eV": 20.5, "200 eV": 16.2, "500 eV": 9.5, "1000 eV": 5.75}, "its_peak": {"eV": 75, "Å²": 21.0}, "BEB_rate_coefficient_for_Maxwellian_electrons_m³_per_s": {"kT = 2 eV": 2.7e-16, "kT = 3 eV": 2.9e-15, "kT = 5 eV": 2.3e-14, "kT = 10 eV": 1.3e-13}, "agreement": "Its first level, at 11.23 eV, is 3% above ωB97M-V's vertical ionisation energy. Its peak is 13% above that on Hartree–Fock's levels, and its rate at kT = 3 eV is 33% above theirs."}, "in_ωB97M-V": {"dipole_moment_D": 3.07, "mean_polarisability_Å³": 14.2}, "atoms_in_ωB97X-D3(BJ)_Å": "B 0.000 0.000 0.000; Cl 1.262 0.238 -1.218; Cl -1.221 1.265 0.135; C 2.124 -1.840 1.396; C 0.712 -2.240 0.972; C 0.703 -3.041 -0.328; C 0.014 -3.016 2.087; O -0.105 -1.043 0.814; H 2.645 -1.289 0.602; H 2.708 -2.743 1.630; H 2.086 -1.212 2.299; H 1.212 -2.504 -1.139; H -0.332 -3.254 -0.637; H 1.220 -4.000 -0.173; H -0.020 -2.415 3.008; H -1.018 -3.261 1.794; H 0.553 -3.953 2.296", "run_times": ["ωB97X-D3(BJ) relaxations of a neutral species, with its vibrations, and its single points in four functionals and with spin–orbit coupling, and its ions at that structure, its Hartree–Fock orbitals and its dipole in small fields, in PySCF (17 atoms): 767 s on 8 vCPUs (AMD EPYC).", "ωB97X-D3(BJ) single points of a neutral and its cation, with the neutral's Hartree–Fock orbitals and G0W0 levels, in PySCF (17 atoms): 223 s on 8 vCPUs (AMD EPYC)."]}